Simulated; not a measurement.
{"formula": "SrAu3Al2", "space_group": "Pnma", "property": "orbital make-up of the electronic states", "method": {"name": "r²SCAN, with Löwdin's projections of the states", "program": "our DFT code", "known_error": "In our tests on 61 crystals, our DFT code and VASP agreed within 0.05 eV on a centre and 1 point on a share nine times in ten, but another choice of orbitals often changes a share by 10 to 60% of itself, and typically moves a centre by 0.1 eV, or by 0.3 for an early metal's d and 0.7 for a metal's p."}, "notes": ["Our DFT code projects the states on free atoms' orbitals, made orthogonal by Löwdin's method, and our own script averages over energy, so counts and shares are approximate.", "A shell's centre is the mean energy of the middle 80% of its filled states, over all its element's atoms, and its marks are the means around their 10% and 90% points. Its count includes its share of the bonds, so a formally empty shell has one too.", "Energies are from the Fermi level, and states are counted down to −12 eV, or −17 for Al 3p. A shell may have gaps between its marks, so its centre is a mean and needn't be a level. Weight in a distant band can pull a mark far out, and the centre too.", "Densities of states are of both spins, and are converged to about 5%, except beside narrow peaks and in dips. Those at the Fermi level are averaged over about 0.1 eV, so beside a steep edge they take in its tail.", "The rest of the states lies in shells that aren't named, such as most elements' outer s, or in no orbital, as between the atoms. Most metals' empty p shells aren't projected on, so their neighbours' counts and shares take in part of that weight.", "The empty d shell of Sr is projected on for the shares, and not for the counts.", "The d shell of Sr is wide enough to take in part of the neighbours' states, so its weight at the Fermi level can be too high.", "These states are calculated without spin–orbit coupling, which would split Au 5d."], "structure": {"cell": {"a": 13.21, "b": 5.512, "c": 6.904}, "sites": [["Sr", "4c", 0.0896, 0.25, 0.1538], ["Au", "4c", 0.2838, 0.25, 0.846], ["Au", "4c", 0.3069, 0.25, 0.4417], ["Au", "4c", 0.493, 0.25, 0.9068], ["Al", "8d", 0.1515, 0.4999, 0.6412]], "relaxed_in": "r²SCAN", "starting_structure": "a calculated one from the Materials Project"}, "values": {"filled_shells": {"Au 5d": {"electrons_per_atom": 9.7, "centre_eV": -5.21, "lower_mark_eV": -6.6, "upper_mark_eV": -3.8}, "Al 3p": {"electrons_per_atom": 2.6, "centre_eV": -3.69, "lower_mark_eV": -7.7, "upper_mark_eV": -0.5}}, "states_at_the_fermi_level_per_eV_per_atom": 0.39, "mean_states_per_eV_per_atom_in_ranges_from_the_fermi_level": {"−1.5 to 0 eV": 0.33, "−0.3 to 0 eV": 0.39, "0 to 0.3 eV": 0.41, "0 to 1.5 eV": 0.28}, "shares_at_the_fermi_level_percent": {"Al 3p": 38, "Sr 4d": 24, "Au 5d": 10, "the rest": 28}, "states_at_the_fermi_level_per_eV_per_atom_of_its_element": {"Sr 4d": 0.55, "Au 5d": 0.079, "Al 3p": 0.44}}, "ground_state": {"method": "r²SCAN", "program": "our DFT code", "energy_above_hull_meV_per_atom": 0, "magnetic_order": "none"}, "notes_on_the_results": {"notes": ["Within 1.5 eV of the Fermi level the density of states, per eV and atom and averaged over about 0.1 eV, is highest (0.42) at −0.30 eV. Within 1.5 eV of the Fermi level it is lowest (0.16) at +1.10 eV."]}, "run_times": {"this_property": ["Our DFT code, r²SCAN single point with density of states, 2 runs (24 atoms, 105 k-points, 600-point k-mesh for the density of states): 72 to 74 s each on 16 vCPUs (AMD EPYC).", "Of these, the runs added for the analysis of the shells (methods run: r²SCAN) used 19 vCPU-minutes.", "Of these, the runs added for the analysis of the Fermi level (methods run: r²SCAN) used 20 vCPU-minutes.", "A calculation may also rest on runs that weren't added for it."]}}